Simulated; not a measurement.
{"series": "on β-Si₃N₄(0001) with 6.0 NH₂ and 6.0 NH per nm²: first HfL₄ binds at N–H and loses L as HL; and in this step NH₃ replaces the grafted group's L with NH₂, releasing HL, helped by one NH₃ from the gas, which passes the proton on", "what_changes": "the ligand L", "about": "These values are gathered from the members' own records, and the series may have further members that aren't given here. A pair of members is compared in the methods that have both. The methods disagree on it if two put it in opposite orders, each by more than any stated margin, and it's otherwise too close to tell if one is within that margin. Signs are counted likewise. A percentage is null where the mean size is within the margin. Agreement between methods doesn't show that they're right.", "quantities": [{"quantity": "the barrier from the lowest earlier minimum on the surface to the saddle, in eV", "methods_and_checks": ["Plane-wave PAW DFT on slabs in the DFT code, with no zero-point terms. A learned potential proposed the structures, r²SCAN+rVV10 converged them, and any other method is a single point on those. This sort of step missed our check against measurements. Against 4 measured apparent activation energies, of silanes with silica's OH and of water with Al–CH₃, with zero-point terms added, r²SCAN+rVV10 was off by 0.27 eV on average (31% of their mean size), and too low in 2. On the same structures the error was 0.26 eV (30%) in HSE06-D3(BJ), 0.28 eV (33%) in rev-vdW-DF2, 0.48 eV (56%) in RPBE. Of 5 differences over 0.3 eV between those cases, r²SCAN+rVV10 had the right sign in 3, and was off by 0.45 eV (55%) on average. One reference was measured in supercritical CO₂, and one is our slope through two measured rates. No barrier of a metal precursor, or on a nitride, was checked. As a rough test of energies, one molecule's ligand exchanges in r²SCAN+rVV10 released this share of a whole cycle's measured heat, which includes the film's condensation: 72% for Al₂O₃. RPBE has no dispersion term, so can put a state that dispersion binds, as it does a large adsorbed molecule, far too high. The methods' agreement is therefore also counted without it."], "members": [{"member": "NEtMe", "r²SCAN+rVV10": 0.97, "HSE06-D3(BJ)": 0.99, "rev-vdW-DF2": 0.92, "RPBE": 1.07, "ωB97M-V": 1.14}, {"member": "NMe₂", "r²SCAN+rVV10": 1.1, "HSE06-D3(BJ)": 1.16, "rev-vdW-DF2": 1.08, "RPBE": 1.22, "ωB97M-V": 1.31}], "agreement": {"margin": 0.03, "all methods but RPBE": {"on_each_member's_sign": {"agree": 2, "disagree": 0}, "on_each_pair's_order": {"agree": 1, "disagree": 0}}, "all methods": {"on_each_member's_sign": {"agree": 2, "disagree": 0}, "on_each_pair's_order": {"agree": 1, "disagree": 0}}, "HSE06-D3(BJ) against r²SCAN+rVV10": {"on_each_member's_sign": {"agree": 2, "disagree": 0}, "on_each_pair's_order": {"agree": 1, "disagree": 0}, "mean_difference": 0.04, "mean_absolute_difference_as_percent_of_the_mean_size": 3.9, "mean_absolute_difference_in_changes_between_members_as_percent_of_their_mean_size": 30.8}, "rev-vdW-DF2 against r²SCAN+rVV10": {"on_each_member's_sign": {"agree": 2, "disagree": 0}, "on_each_pair's_order": {"agree": 1, "disagree": 0}, "mean_difference": -0.035, "mean_absolute_difference_as_percent_of_the_mean_size": 3.4, "mean_absolute_difference_in_changes_between_members_as_percent_of_their_mean_size": 23.1}, "ωB97M-V against r²SCAN+rVV10": {"on_each_member's_sign": {"agree": 2, "disagree": 0}, "on_each_pair's_order": {"agree": 1, "disagree": 0}, "mean_difference": 0.19, "mean_absolute_difference_as_percent_of_the_mean_size": 18.4, "mean_absolute_difference_in_changes_between_members_as_percent_of_their_mean_size": 30.8}, "RPBE against r²SCAN+rVV10": {"on_each_member's_sign": {"agree": 2, "disagree": 0}, "on_each_pair's_order": {"agree": 1, "disagree": 0}, "mean_difference": 0.11, "mean_absolute_difference_as_percent_of_the_mean_size": 10.6, "mean_absolute_difference_in_changes_between_members_as_percent_of_their_mean_size": 15.4}}}, {"quantity": "the largest rise on the whole way from the reactants to the products, any desorption included, in eV", "methods_and_checks": ["Plane-wave PAW DFT on slabs in the DFT code, with no zero-point terms. A learned potential proposed the structures, r²SCAN+rVV10 converged them, and any other method is a single point on those. This sort of step missed our check against measurements. Against 4 measured apparent activation energies, of silanes with silica's OH and of water with Al–CH₃, with zero-point terms added, r²SCAN+rVV10 was off by 0.27 eV on average (31% of their mean size), and too low in 2. On the same structures the error was 0.26 eV (30%) in HSE06-D3(BJ), 0.28 eV (33%) in rev-vdW-DF2, 0.48 eV (56%) in RPBE. Of 5 differences over 0.3 eV between those cases, r²SCAN+rVV10 had the right sign in 3, and was off by 0.45 eV (55%) on average. One reference was measured in supercritical CO₂, and one is our slope through two measured rates. No barrier of a metal precursor, or on a nitride, was checked. As a rough test of energies, one molecule's ligand exchanges in r²SCAN+rVV10 released this share of a whole cycle's measured heat, which includes the film's condensation: 72% for Al₂O₃. RPBE has no dispersion term, so can put a state that dispersion binds, as it does a large adsorbed molecule, far too high. The methods' agreement is therefore also counted without it."], "members": [{"member": "NEtMe", "r²SCAN+rVV10": 1.24, "HSE06-D3(BJ)": 1.12, "rev-vdW-DF2": 1.04, "RPBE": 1.07, "ωB97M-V": 1.24}, {"member": "NMe₂", "r²SCAN+rVV10": 1.3, "HSE06-D3(BJ)": 1.19, "rev-vdW-DF2": 1.11, "RPBE": 1.22, "ωB97M-V": 1.31}], "agreement": {"margin": 0.03, "all methods but RPBE": {"on_each_member's_sign": {"agree": 2, "disagree": 0}, "on_each_pair's_order": {"agree": 1, "disagree": 0}}, "all methods": {"on_each_member's_sign": {"agree": 2, "disagree": 0}, "on_each_pair's_order": {"agree": 1, "disagree": 0}}, "HSE06-D3(BJ) against r²SCAN+rVV10": {"on_each_member's_sign": {"agree": 2, "disagree": 0}, "on_each_pair's_order": {"agree": 1, "disagree": 0}, "mean_difference": -0.115, "mean_absolute_difference_as_percent_of_the_mean_size": 9.1, "mean_absolute_difference_in_changes_between_members_as_percent_of_their_mean_size": 16.7}, "rev-vdW-DF2 against r²SCAN+rVV10": {"on_each_member's_sign": {"agree": 2, "disagree": 0}, "on_each_pair's_order": {"agree": 1, "disagree": 0}, "mean_difference": -0.195, "mean_absolute_difference_as_percent_of_the_mean_size": 15.4, "mean_absolute_difference_in_changes_between_members_as_percent_of_their_mean_size": 16.7}, "ωB97M-V against r²SCAN+rVV10": {"on_each_member's_sign": {"agree": 2, "disagree": 0}, "on_each_pair's_order": {"agree": 1, "disagree": 0}, "mean_difference": 0.005, "mean_absolute_difference_as_percent_of_the_mean_size": 0.4, "mean_absolute_difference_in_changes_between_members_as_percent_of_their_mean_size": 16.7}, "RPBE against r²SCAN+rVV10": {"on_each_member's_sign": {"agree": 2, "disagree": 0}, "on_each_pair's_order": {"agree": 1, "disagree": 0}, "mean_difference": -0.125, "mean_absolute_difference_as_percent_of_the_mean_size": 9.8, "mean_absolute_difference_in_changes_between_members_as_percent_of_their_mean_size": 150.0}}}, {"quantity": "the saddle's energy from the gas, in eV", "methods_and_checks": ["Plane-wave PAW DFT on slabs in the DFT code, with no zero-point terms. A learned potential proposed the structures, r²SCAN+rVV10 converged them, and any other method is a single point on those. This sort of step missed our check against measurements. Against 4 measured apparent activation energies, of silanes with silica's OH and of water with Al–CH₃, with zero-point terms added, r²SCAN+rVV10 was off by 0.27 eV on average (31% of their mean size), and too low in 2. On the same structures the error was 0.26 eV (30%) in HSE06-D3(BJ), 0.28 eV (33%) in rev-vdW-DF2, 0.48 eV (56%) in RPBE. Of 5 differences over 0.3 eV between those cases, r²SCAN+rVV10 had the right sign in 3, and was off by 0.45 eV (55%) on average. One reference was measured in supercritical CO₂, and one is our slope through two measured rates. No barrier of a metal precursor, or on a nitride, was checked. As a rough test of energies, one molecule's ligand exchanges in r²SCAN+rVV10 released this share of a whole cycle's measured heat, which includes the film's condensation: 72% for Al₂O₃. RPBE has no dispersion term, so can put a state that dispersion binds, as it does a large adsorbed molecule, far too high. The methods' agreement is therefore also counted without it."], "members": [{"member": "NEtMe", "r²SCAN+rVV10": 0.04, "HSE06-D3(BJ)": 0.1, "rev-vdW-DF2": 0.1, "RPBE": 0.74, "ωB97M-V": 0.31}, {"member": "NMe₂", "r²SCAN+rVV10": -0.02, "HSE06-D3(BJ)": 0.07, "rev-vdW-DF2": 0.08, "RPBE": 0.87, "ωB97M-V": 0.25}], "agreement": {"margin": 0.03, "all methods but RPBE": {"on_each_member's_sign": {"agree": 1, "disagree": 0, "too_close_to_tell": 1}, "on_each_pair's_order": {"agree": 0, "disagree": 0, "too_close_to_tell": 1}}, "all methods": {"on_each_member's_sign": {"agree": 1, "disagree": 0, "too_close_to_tell": 1}, "on_each_pair's_order": {"agree": 0, "disagree": 1}}, "HSE06-D3(BJ) against r²SCAN+rVV10": {"on_each_member's_sign": {"agree": 1, "disagree": 0, "too_close_to_tell": 1}, "on_each_pair's_order": {"agree": 0, "disagree": 0, "too_close_to_tell": 1}, "mean_difference": 0.075, "mean_absolute_difference_as_percent_of_the_mean_size": null, "mean_absolute_difference_in_changes_between_members_as_percent_of_their_mean_size": 50.0}, "rev-vdW-DF2 against r²SCAN+rVV10": {"on_each_member's_sign": {"agree": 1, "disagree": 0, "too_close_to_tell": 1}, "on_each_pair's_order": {"agree": 0, "disagree": 0, "too_close_to_tell": 1}, "mean_difference": 0.08, "mean_absolute_difference_as_percent_of_the_mean_size": null, "mean_absolute_difference_in_changes_between_members_as_percent_of_their_mean_size": 66.7}, "ωB97M-V against r²SCAN+rVV10": {"on_each_member's_sign": {"agree": 1, "disagree": 0, "too_close_to_tell": 1}, "on_each_pair's_order": {"agree": 1, "disagree": 0}, "mean_difference": 0.27, "mean_absolute_difference_as_percent_of_the_mean_size": null, "mean_absolute_difference_in_changes_between_members_as_percent_of_their_mean_size": 0.0}, "RPBE against r²SCAN+rVV10": {"on_each_member's_sign": {"agree": 1, "disagree": 0, "too_close_to_tell": 1}, "on_each_pair's_order": {"agree": 0, "disagree": 1}, "mean_difference": 0.795, "mean_absolute_difference_as_percent_of_the_mean_size": null, "mean_absolute_difference_in_changes_between_members_as_percent_of_their_mean_size": 316.7}}}, {"quantity": "the adsorption energy, in eV", "methods_and_checks": ["Plane-wave PAW DFT on slabs in the DFT code, with no zero-point terms. A learned potential proposed the structures, r²SCAN+rVV10 converged them, and any other method is a single point on those. This sort of step missed our check against measurements. Against 4 measured apparent activation energies, of silanes with silica's OH and of water with Al–CH₃, with zero-point terms added, r²SCAN+rVV10 was off by 0.27 eV on average (31% of their mean size), and too low in 2. On the same structures the error was 0.26 eV (30%) in HSE06-D3(BJ), 0.28 eV (33%) in rev-vdW-DF2, 0.48 eV (56%) in RPBE. Of 5 differences over 0.3 eV between those cases, r²SCAN+rVV10 had the right sign in 3, and was off by 0.45 eV (55%) on average. One reference was measured in supercritical CO₂, and one is our slope through two measured rates. No barrier of a metal precursor, or on a nitride, was checked. As a rough test of energies, one molecule's ligand exchanges in r²SCAN+rVV10 released this share of a whole cycle's measured heat, which includes the film's condensation: 72% for Al₂O₃. RPBE has no dispersion term, so can put a state that dispersion binds, as it does a large adsorbed molecule, far too high. The methods' agreement is therefore also counted without it."], "members": [{"member": "NEtMe", "note": "In its adsorbed state a bond of the surface's own has already changed.", "r²SCAN+rVV10": -0.93, "HSE06-D3(BJ)": -0.89, "rev-vdW-DF2": -0.82, "RPBE": -0.33, "ωB97M-V": -0.83}, {"member": "NMe₂", "note": "In its adsorbed state a bond of the surface's own has already changed.", "r²SCAN+rVV10": -1.12, "HSE06-D3(BJ)": -1.09, "rev-vdW-DF2": -1.01, "RPBE": -0.35, "ωB97M-V": -1.05}], "agreement": {"margin": 0.03, "all methods but RPBE": {"on_each_member's_sign": {"agree": 2, "disagree": 0}, "on_each_pair's_order": {"agree": 1, "disagree": 0}}, "all methods": {"on_each_member's_sign": {"agree": 2, "disagree": 0}, "on_each_pair's_order": {"agree": 0, "disagree": 0, "too_close_to_tell": 1}}, "HSE06-D3(BJ) against r²SCAN+rVV10": {"on_each_member's_sign": {"agree": 2, "disagree": 0}, "on_each_pair's_order": {"agree": 1, "disagree": 0}, "mean_difference": 0.035, "mean_absolute_difference_as_percent_of_the_mean_size": 3.4, "mean_absolute_difference_in_changes_between_members_as_percent_of_their_mean_size": 5.3}, "rev-vdW-DF2 against r²SCAN+rVV10": {"on_each_member's_sign": {"agree": 2, "disagree": 0}, "on_each_pair's_order": {"agree": 1, "disagree": 0}, "mean_difference": 0.11, "mean_absolute_difference_as_percent_of_the_mean_size": 10.7, "mean_absolute_difference_in_changes_between_members_as_percent_of_their_mean_size": 0.0}, "ωB97M-V against r²SCAN+rVV10": {"on_each_member's_sign": {"agree": 2, "disagree": 0}, "on_each_pair's_order": {"agree": 1, "disagree": 0}, "mean_difference": 0.085, "mean_absolute_difference_as_percent_of_the_mean_size": 8.3, "mean_absolute_difference_in_changes_between_members_as_percent_of_their_mean_size": 15.8}, "RPBE against r²SCAN+rVV10": {"on_each_member's_sign": {"agree": 2, "disagree": 0}, "on_each_pair's_order": {"agree": 0, "disagree": 0, "too_close_to_tell": 1}, "mean_difference": 0.685, "mean_absolute_difference_as_percent_of_the_mean_size": 66.8, "mean_absolute_difference_in_changes_between_members_as_percent_of_their_mean_size": 89.5}}}, {"quantity": "the reaction energy, in eV", "methods_and_checks": ["Plane-wave PAW DFT on slabs in the DFT code, with no zero-point terms. A learned potential proposed the structures, r²SCAN+rVV10 converged them, and any other method is a single point on those. This sort of step missed our check against measurements. Against 4 measured apparent activation energies, of silanes with silica's OH and of water with Al–CH₃, with zero-point terms added, r²SCAN+rVV10 was off by 0.27 eV on average (31% of their mean size), and too low in 2. On the same structures the error was 0.26 eV (30%) in HSE06-D3(BJ), 0.28 eV (33%) in rev-vdW-DF2, 0.48 eV (56%) in RPBE. Of 5 differences over 0.3 eV between those cases, r²SCAN+rVV10 had the right sign in 3, and was off by 0.45 eV (55%) on average. One reference was measured in supercritical CO₂, and one is our slope through two measured rates. No barrier of a metal precursor, or on a nitride, was checked. As a rough test of energies, one molecule's ligand exchanges in r²SCAN+rVV10 released this share of a whole cycle's measured heat, which includes the film's condensation: 72% for Al₂O₃. RPBE has no dispersion term, so can put a state that dispersion binds, as it does a large adsorbed molecule, far too high. The methods' agreement is therefore also counted without it."], "members": [{"member": "NEtMe", "note": "In RPBE another of its products lies lower.", "r²SCAN+rVV10": -0.13, "HSE06-D3(BJ)": -0.13, "rev-vdW-DF2": -0.13, "RPBE": -0.57, "ωB97M-V": -0.1}, {"member": "NMe₂", "note": "In RPBE another of its products lies lower.", "r²SCAN+rVV10": -0.05, "HSE06-D3(BJ)": -0.05, "rev-vdW-DF2": -0.05, "RPBE": -0.39, "ωB97M-V": -0.04}], "agreement": {"margin": 0.03, "all methods but RPBE": {"on_each_member's_sign": {"agree": 2, "disagree": 0}, "on_each_pair's_order": {"agree": 1, "disagree": 0}}, "all methods": {"on_each_member's_sign": {"agree": 2, "disagree": 0}, "on_each_pair's_order": {"agree": 1, "disagree": 0}}, "HSE06-D3(BJ) against r²SCAN+rVV10": {"on_each_member's_sign": {"agree": 2, "disagree": 0}, "on_each_pair's_order": {"agree": 1, "disagree": 0}, "mean_difference": 0.0, "mean_absolute_difference_as_percent_of_the_mean_size": 0.0, "mean_absolute_difference_in_changes_between_members_as_percent_of_their_mean_size": 0.0}, "rev-vdW-DF2 against r²SCAN+rVV10": {"on_each_member's_sign": {"agree": 2, "disagree": 0}, "on_each_pair's_order": {"agree": 1, "disagree": 0}, "mean_difference": 0.0, "mean_absolute_difference_as_percent_of_the_mean_size": 0.0, "mean_absolute_difference_in_changes_between_members_as_percent_of_their_mean_size": 0.0}, "ωB97M-V against r²SCAN+rVV10": {"on_each_member's_sign": {"agree": 2, "disagree": 0}, "on_each_pair's_order": {"agree": 1, "disagree": 0}, "mean_difference": 0.02, "mean_absolute_difference_as_percent_of_the_mean_size": 22.2, "mean_absolute_difference_in_changes_between_members_as_percent_of_their_mean_size": 25.0}, "RPBE against r²SCAN+rVV10": {"on_each_member's_sign": {"agree": 2, "disagree": 0}, "on_each_pair's_order": {"agree": 1, "disagree": 0}, "mean_difference": -0.39, "mean_absolute_difference_as_percent_of_the_mean_size": 433.3, "mean_absolute_difference_in_changes_between_members_as_percent_of_their_mean_size": 125.0}}}]}